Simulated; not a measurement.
{"formula": "Zr3CoGa3", "space_group": "C2/m", "property": "magnetic moments under pressure", "method": {"name": "r²SCAN, from cells of slightly less and more volume with the shape and atoms relaxed, at 0 K", "program": "dft", "known_error": "In our tests of r²SCAN on three strongly magnetic metals, the net moment's fall with pressure was within 12% of the measured one in two of them, but three times too small in YFe₂, and in 29 crystals whose d ln m/d ln V was 1 or more, another meta-GGA found no magnetic order in half, and typically differed by a factor of two in the rest."}, "notes": ["The remaining notes are on the crystal's structure and ground state.", "r²SCAN puts the magnetic metals Cr, Fe and Co too low in energy beside many of their compounds, so one that has been made can seem unstable, most of all where that element is among its competing phases.", "r²SCAN can give a metal moments that are too large, or that the real one lacks, and can choose the wrong order."], "caution": "The crystal's structure or ground state is in some doubt; see the notes after the results.", "structure": {"cell": {"a": 10.158, "b": 3.972, "c": 13.235, "beta": 110.25}, "sites": [["Zr", "4i", 0.0367, 0, 0.382], ["Zr", "4i", 0.1059, 0, 0.9206], ["Zr", "4i", 0.2431, 0, 0.2265], ["Co", "4i", 0.2649, 0, 0.5917], ["Ga", "4i", 0.3671, 0, 0.4493], ["Ga", "4i", 0.3828, 0, 0.9253], ["Ga", "4i", 0.4659, 0, 0.7652]], "relaxed_in": "r²SCAN", "starting_structure": "a calculated one from the Alexandria database"}, "values": {"log_moment_slope_with_log_volume": 2.12, "hydrostatic_bulk_modulus_GPa": 122}, "ground_state": {"method": "r²SCAN", "program": "dft", "energy_above_hull_meV_per_atom": 38, "magnetic_order": "antiferromagnetic"}, "notes_on_the_results": {"notes": ["With 2% less and more volume (steps of 0.02 in ln V), and the shape and atoms relaxed, in the same magnetic order, the pressure changes by +2.54 and −2.33 GPa, which is a bulk modulus of 122 GPa. Each 1% of volume changes a by 0.30%, b by 0.40% and c by 0.30%, and the angles too.", "The integral of the spin density's size, which is 0.27 μB per atom, changes by −4.48% when squeezed and by +4.01% when stretched, so d ln m/d ln V is 2.12.", "The remaining notes are on the crystal's structure and ground state.", "In its magnetic order, a distortion shifts atoms by up to 0.01 Å, which is averaged out in the structure that is given."]}, "run_times": {"this_property": ["r²SCAN relaxation in a fixed cell, 9 runs (56 atoms, 96 k-points, spin-polarised): from 3.6 min to 17 min (both of those: 4 steps) on 16 vCPUs, summing to 76 min."]}}